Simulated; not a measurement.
{"formula": "SrTa4O11", "space_group": "P6_322", "property": "surface energy and band edges", "of": {"face": "(1 0 -1 1)", "terminations": ["O (out of SrO), with Sr (out of SrO) at 0.85 Å, TaO at 1.12 Å and 2 O at 1.68 Å beneath it as cut", "O, with O (out of SrO) at 0.64 Å, TaO at 1.08 Å, Sr (out of SrO) at 1.49 Å and TaO at 1.76 Å beneath it as cut"]}, "method": {"name": "r²SCAN on a slab", "program": "dft"}, "notes": ["The cut isn't flat, but goes round some atoms.", "The cut breaks 11.8 Ta–O (1.98 to 2.50 Å) and 8.3 Sr–O (2.52 to 2.67 Å) bonds per nm², for the two new faces together.", "The slab's two sides differ, so its energy and stress are their means, and any pair of numbers is in the order of the terminations.", "The slab is bare and stoichiometric. A learned potential (PET-OMat) chose its cut.", "The values leave out spin–orbit coupling.", "The remaining notes are on the crystal's structure and ground state.", "In a wide-gap oxide of Ti, V, Nb, Ta, Mo or W, the gap in r²SCAN is typically 0 to 15% below the measured edge of absorption, by our tests.", "With spin–orbit coupling a gap in r²SCAN is usually too narrow, so it needn't be nearer the real one than the gap without."], "caution": "Some of these results are doubtful; see the notes after them.", "structure": {"cell": {"a": 6.263, "c": 12.356}, "sites": [["Sr", "2c", "1/3", "2/3", 0.25], ["Ta", "2d", "1/3", "2/3", 0.75], ["Ta", "6g", 0.6433, 0, 0], ["O", "4f", "1/3", "2/3", 0.0342], ["O", "6g", 0.2448, 0, 0], ["O", "12i", 0.0624, 0.4343, 0.6542]], "relaxed_in": "r²SCAN", "starting_structure": "a measured one from the Crystallography Open Database", "slab": {"atoms": 160, "thickness_A": 24.8, "surface_cell": {"a": 6.26, "b": 13.85, "gamma": 76.9}}}, "values": {"mean_surface_energy_J_per_m2": null, "ionisation_energy_eV": null, "electron_affinity_eV": null}, "ground_state": {"method": "r²SCAN", "program": "dft", "energy_above_hull_meV_per_atom": 0, "magnetic_order": "none"}, "notes_on_the_results": {"notes": ["As cut, the slab has an electric field inside, from a polar cut or from charge that passes between its sides, and it wasn't relaxed. Another termination of this face needn't have one. Such a field tilts a slab's levels, and makes its energy depend on its thickness. So its figures are unreliable, and none is given as a value."], "on_the_method": {"known_error": "None applies, since it gives no value."}}, "run_times": {"this_property": ["The learned potential PET-OMat, first guess at the structure, which DFT may not use (32 atoms): 7 s on 4 vCPUs (AMD EPYC).", "The learned potential PET-OMat, screening and relaxations of candidate slabs, 5 runs: from 3.7 min (at most 128 atoms, 1 face) to 11 min (at most 200 atoms, 4 faces) on 16 vCPUs, summing to 33 min.", "r²SCAN relaxation in a fixed cell, 8 runs (cell with vacuum): from 3.4 min (64 atoms, 6 k-points, 5 steps) to 59 min (192 atoms, 4 k-points, 9 steps) on 16 vCPUs (AMD EPYC), summing to 2.8 h.", "r²SCAN single point, 13 runs: from 25 s (96 atoms, 2 k-points, cell with vacuum) to 20 min (160 atoms, 8 k-points, cell with vacuum) on 16 vCPUs, summing to 81 min.", "r²SCAN single point, 5 runs: from 30 s (32 atoms, 40 k-points) to 40 s (32 atoms, 48 k-points) on 4 vCPUs (AMD EPYC), summing to 2.9 min.", "r²SCAN single point, 2 runs (160 atoms, 36 k-points, cell with vacuum): 37 to 38 min each on 32 vCPUs (AMD EPYC).", "r²SCAN single point with band energies, 4 runs (cell with vacuum): from 7.1 min (96 atoms, 8 k-points, bands at 14 k-points) to 37 min (192 atoms, 4 k-points, bands at 12 k-points) on 16 vCPUs (AMD EPYC), summing to 93 min.", "r²SCAN single point with band energies, 2 runs (32 atoms, bands at 1 k-point): 11 s (18 k-points) and 12 s (32 k-points) on 4 vCPUs (AMD EPYC).", "HSE06 single point with band energies (32 atoms, 18 k-points, bands at 4 k-points): 3.6 min on 16 vCPUs (Intel Xeon).", "HSE06 single point (64 atoms, 2 k-points, cell with vacuum): 8.1 min on 16 vCPUs (AMD EPYC).", "HSE06 single point, 2 runs (2 k-points, cell with vacuum): 14 min (96 atoms) and 42 min (128 atoms) on 32 vCPUs (AMD EPYC).", "Together these used 173 vCPU-hours.", "These runs were for 6 cuts of its faces together."]}}